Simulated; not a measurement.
{"formula": "NaIn2UI6", "space_group": "R3", "property": "refractive index and optical absorption", "method": {"name": "r²SCAN+U by independent particles, moved to HSE06's gap, without excitons, local fields, phonons or spin–orbit coupling", "program": "dft", "known_error": "We have no test on magnets, and in our tests on 54 other crystals with direct gaps over 1.2 eV, it missed the refractive index measured below the gap by 3% on average."}, "notes": ["Spin–orbit coupling, which is left out, splits a partly filled f shell, and may change the gap and this spectrum markedly.", "The onsets share the error of HSE06's gap. We have no test on such magnets, and in our tests on four magnetic dioxides of actinides HSE06 missed the measured gap by 0.3 eV on average.", "Coordinates of k are in the reciprocal axes of the conventional cell.", "The remaining notes are on the crystal's structure and ground state.", "The ground state's moments on uranium are the spins alone, without the orbital moments that spin–orbit coupling brings. The real moments on uranium, and their order, may be quite different, or they may vanish.", "In our tests on UO₂, CeO₂ and CeF₃, the gap in r²SCAN+U was about 1 to 3 eV too narrow (against the measured gaps in Chen and Kaltsoyannis, J. Phys. Chem. C 126, 11426, 2022; Lukens et al., Chemical Science, 2023; and Itoh et al., Journal of Luminescence, 2009).", "With spin–orbit coupling a gap in r²SCAN+U is usually too narrow, so it needn't be nearer the real one than the gap without.", "r²SCAN+U can choose the wrong magnetic order, or give one to a crystal that really has none."], "caution": "The crystal's structure or ground state is in some doubt; see the notes after the results.", "values": {"refractive_index_at_long_wavelengths": 2.09, "electronic_permittivity": 4.36, "refractive_index_at_589_nm": 2.21, "refractive_index_at_589_nm_by_polarisation": {"across c": 2.22, "along c": 2.18}, "birefringence_at_long_wavelengths": 0.031, "birefringence_at_589_nm": 0.041, "abbe_number": 11, "onset_of_direct_absorption_at_1_per_μm_eV": 2.96, "onset_above_band_gap_eV": 0.11, "onset_of_direct_absorption_at_10_per_μm_eV": 3.24, "direct_absorption_at_589_nm_per_μm": 0, "efficiency_of_an_ideal_solar_cell_0.5_μm_thick_by_direct_absorption_percent": 4.3}, "structure": {"cell": {"a": 8.522, "c": 21.516}, "sites": [["Na", "3a", 0, 0, 0], ["In", "3a", 0, 0, 0.2027], ["In", "3a", 0, 0, 0.7084], ["U", "3a", 0, 0, 0.5051], ["I", "9b", 0.0065, 0.6063, 0.761], ["I", "9b", 0.0223, 0.3979, 0.2625]], "relaxed_in": "r²SCAN+U (U = 1 eV on uranium)", "starting_structure": "a calculated one from the Alexandria database"}, "ground_state": {"method": "r²SCAN+U", "program": "dft", "energy_above_hull_meV_per_atom": 28, "magnetic_order": "ferromagnetic", "kind_of_order_is_decided_in_this_method": false}, "notes_on_the_results": {"notes": ["Every transition is moved up by 0.58 eV, which makes the least direct gap 2.95 eV, as in HSE06. The band gap in HSE06 is 2.85 eV, and without phonons nothing is absorbed between the two.", "The transition across r²SCAN+U's least direct gap, at the zone-boundary point k = (0.5, 0, 0.5), is weak: its Kane energy 2|p|²/m is 0.13 eV, as a mean over polarisations (0.08 across c and 0.22 along c). The first transition at that point whose mean Kane energy is 1 eV or more lies 1.66 eV higher.", "The polarisations' onsets lie close together: their spread, from where one reaches 1 per μm to where all do, is 0.01 eV.", "Up to 10 eV, the mean ε₂, smoothed by 0.1 eV, has peaks of 1.4 at 3.2 eV, 8.4 at 5.5 eV and 4.5 at 7.7 eV.", "Sunlight (AM1.5G) offers 2.7 mA/cm² above the band gap of 2.85 eV, of which a film 500 nm thick on a mirror, with no reflection at its front, absorbs 1.9 by direct transitions. With only the radiative loss of a perfect absorber with that gap, a film's efficiency would be 4.3%.", "In a magnet one shift for all transitions is crude, and those within an ion's own shell, which colour many such crystals, are missing. With uranium, spin–orbit coupling could lower the edge by anything from almost nothing to about 1.2 eV, and no value from this spectrum is corrected for that. If p, d or f levels of uranium and I form a band edge, spin–orbit coupling mixes them, which can brighten a weak or forbidden transition, though not one that parity forbids. r²SCAN+U misplaces the f levels of uranium, so the transitions from or to them are unreliable.", "The remaining notes are on the crystal's structure and ground state.", "The magnetic order is undecided, since the lowest states are too close to rank with confidence. The spins lie 8.5 Å or more apart and hardly couple, so they would be paramagnetic at all but the lowest temperatures.", "The gap depends on the order: in r²SCAN+U and on the same k-points, another state, with opposed spins and no net moment, has a gap that is 0.10 eV wider."]}, "run_times": {"this_property": ["HSE06 single point with band energies, 2 runs (10 atoms, 16 k-points, bands at 3 k-points, spin-polarised): 5.8 to 8.6 min each on 16 vCPUs (Intel Xeon).", "PBEsol+U single point, 4 runs (10 atoms, 9 k-points, spin-polarised): 13 s to 3.3 min each on 4 vCPUs (Intel Xeon), summing to 8.8 min.", "PBEsol+U search for the lowest filling of the orbitals (10 atoms, 9 k-points, spin-polarised, light settings): 5.6 min on 4 vCPUs (Intel Xeon).", "r²SCAN+U single point with independent-particle optics, 2 runs (10 atoms, 98 k-points, spin-polarised): 1.7 min (1 k-point for the optics, 36 empty bands) and 10 min (86 empty bands, k·p interpolation between the k-points) on 16 vCPUs (Intel Xeon).", "Together these used 8.0 vCPU-hours."]}}